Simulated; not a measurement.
{"formula": "CaMnSi2O6", "space_group": "C2/c", "property": "altermagnetism and spin splitting", "method": {"name": "r²SCAN+U (U = 1.7 eV on Mn)", "program": "dft", "known_error": "Its classing of a given order agreed with a second analysis for all 137 antiferromagnets in our tests, so it is as sure as the calculated order and structure."}, "notes": ["The remaining notes are on the crystal's structure and ground state.", "In our tests on oxides of divalent Mn or Ni, the gap in r²SCAN with a U was mostly too narrow, by up to 1.8 eV.", "r²SCAN+U can choose the wrong magnetic order, or give one to a crystal that really has none."], "values": {"is_altermagnet": false, "largest_spin_moment_within_a_sphere_μB": 4.22}, "structure": {"cell": {"a": 9.952, "b": 9.127, "c": 5.287, "beta": 105.08}, "sites": [["Ca", "4e", 0, 0.1987, 0.25], ["Mn", "4e", 0, 0.5951, 0.25], ["Si", "8f", 0.2125, 0.092, 0.7619], ["O", "8f", 0.1206, 0.4067, 0.1548], ["O", "8f", 0.1367, 0.2434, 0.6703], ["O", "8f", 0.1519, 0.0191, 0.0012]], "relaxed_in": "r²SCAN+U (U = 1.7 eV on Mn)", "starting_structure": "a measured one from the Crystallography Open Database"}, "ground_state": {"method": "r²SCAN+U", "program": "dft", "energy_above_hull_meV_per_atom": 0, "magnetic_order": "antiferromagnetic"}, "notes_on_the_results": {"notes": ["In the calculated order, spins are opposed in all of the Mn–Mn pairs at 3.16 Å. The real crystal's pattern can be another.", "It isn't an altermagnet, since an inversion takes one spin's atoms to the other's, which makes the two spins' bands the same at every k-point. None of the orders that were searched is one."]}}